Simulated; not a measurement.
{"formula": "C20H6F8N6O6", "space_group": "P-1", "property": "spin–orbit splittings at the band edges", "method": {"name": "r²SCAN with spin–orbit coupling", "program": "dft", "known_error": "In our tests on 11 semiconductors with no atom heavier than tellurium, r²SCAN's split-off energies were typically 5% under the measured ones (in Carrier and Wei, arXiv:cond-mat/0403409), while its gaps are usually too narrow, and its spin splittings have had only one test against measurement (Sakano et al., arXiv:1205.3005)."}, "notes": ["The bands, and so the gap, were made self-consistent with spin–orbit coupling, with no atom moved.", "The crystal has an inversion, which with time reversal keeps every level twofold, so no band's spins are split.", "Coordinates of k are in the reciprocal axes of the conventional cell.", "The remaining notes are on the crystal's structure and ground state.", "In a crystal of molecules, the gap in r²SCAN+rVV10 was typically 35 to 45% narrower than by G₀W₀ in our tests."], "structure": {"cell": {"a": 7.022, "b": 8.297, "c": 9.289, "alpha": 89.7, "beta": 103.02, "gamma": 112.37}, "sites": [["C", "2i", 0.0297, 0.1472, 0.2878], ["C", "2i", 0.0217, 0.1994, 0.852], ["C", "2i", 0.0795, 0.2672, 0.4068], ["C", "2i", 0.175, 0.0788, 0.2669], ["C", "2i", 0.2212, 0.4638, 0.9647], ["C", "2i", 0.2366, 0.3953, 0.7388], ["C", "2i", 0.2743, 0.3176, 0.5091], ["C", "2i", 0.3706, 0.1315, 0.3673], ["C", "2i", 0.4195, 0.2496, 0.4884], ["C", "2i", 0.4206, 0.7508, 0.076], ["H", "2i", 0.3344, 0.8145, 1.0008], ["H", "2i", 0.4683, 0.8121, 0.1882], ["H", "2i", 0.4434, 0.2457, 0.9634], ["O", "2i", 0.1278, 0.9621, 0.1465], ["O", "2i", 0.2802, 0.5726, 0.0838], ["O", "2i", 0.3312, 0.4423, 0.6253], ["N", "2i", 0.08, 0.3032, 0.9742], ["N", "2i", 0.0921, 0.2348, 0.7296], ["N", "2i", 0.3055, 0.5185, 0.8493], ["F", "2i", 0.06, 0.6677, 0.5745], ["F", "2i", 0.1619, 0.9092, 0.8043], ["F", "2i", 0.3914, 0.7006, 0.4162], ["F", "2i", 0.5115, 0.0668, 0.3496]], "relaxed_in": "r²SCAN+rVV10", "starting_structure": "a measured one from the Crystallography Open Database"}, "values": {"r²SCAN_gap_without_the_coupling_eV": 4.29, "r²SCAN_gap_with_the_coupling_eV": 4.29, "valence_top_at": "zone-boundary point k = (0.5, −0.5, 0)", "conduction_bottom_at": "zone-boundary point k = (0.5, −0.5, 0)", "valence_spin_splitting_meV": 0, "valence_spin_splitting_coefficient_α_eV_Å": 0, "conduction_spin_splitting_meV": 0, "conduction_spin_splitting_coefficient_α_eV_Å": 0}, "ground_state": {"method": "r²SCAN+rVV10", "program": "dft", "energy_above_hull_meV_per_atom": 334, "magnetic_order": "none"}, "notes_on_the_results": {"notes": ["Without the coupling, neither edge is a threefold level that lies clear of the other bands, so no split-off energy is given.", "The remaining notes are on the crystal's structure and ground state.", "Its volume ends 6% smaller than in the measured structure from which it began. The calculation leaves out thermal and zero-point expansion."]}, "run_times": {"this_property": ["r²SCAN single point, 2 runs (46 atoms): 11 s (24 k-points) and 45 s (90 k-points) on 16 vCPUs (Intel Xeon).", "r²SCAN single point with band energies, 3 runs (46 atoms, 24 k-points): from 15 s (bands at 15 k-points) to 57 s (bands at 93 k-points) on 16 vCPUs (Intel Xeon), summing to 1.8 min.", "r²SCAN+SOC single point with band energies (46 atoms, 24 k-points, with a search for the band edges over many further k-points): 25 s on 16 vCPUs (Intel Xeon).", "Together these used 50 vCPU-minutes."]}}